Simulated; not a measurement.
{"material": "amorphous SiO₂/largely crystalline HfO₂ with an oxide layer of 75% Sr and 25% Ho", "family": "dipole layers between amorphous silica and largely crystalline hafnia", "design": {"dopant": "Sr", "codopant": "Ho", "share": 25}, "added_cations_1e14_per_cm2": {"Ho": 1.81, "Sr": 5.44}, "method": "Learned potentials made this structure. NEP89 quenched the two films, and PET-MAD relaxed them, and then, with every mass set to 25 u, melted the middle of the stack at 5000 K, held it at 3200 K for 4.5 ps, cooled it to 1400 K in 9 ps and then to 100 K, and relaxed it. r²SCAN in our DFT code at 500 eV (PAW, Γ point, dipole correction) then relaxed it for up to 12 steps, towards 0.12 eV/Å. Atoms tagged 0 stayed where the potentials put them, and those tagged 2 moved as one body. The undoped stacks' and crystalline oxides' values were calculated beforehand in our DFT code, with the same PAW files. A threshold shift is the vacuum step of a blank, which is the same stack with a layer of HfO₂, less this stack's. The learned potential is poor for open 4f shells, so it melted Y in place of Ho, and only the DFT relaxation tells the two apart. There Ho is trivalent, with its 4f electrons held in the core, so their levels are left out of the gap.", "check_against_measurements": "This method missed its check: for six elements, differences between mean shifts were 0.32 V off, where 0.25 was allowed and predicting no change gives 0.44. That supports a large change's direction, and not its size. The other quantities are unchecked. No measured shift was compared for Ho. Measured with Sr alone, in other stacks: the most negative of five caps of unknown dose (Kirsch et al., Applied Physics Letters, 2008), whose shifts were 0.25 to 0.6 V in size (Sivasubramani et al., VLSI Symposium 2007).", "limits": "There is no silicon channel, gate metal or fixed charge, and the layer was put at the interface by hand. The potentials have no explicit long-range electrostatics. PET-MAD's energies favour large dipoles more than r²SCAN's do, so it probably exaggerates differences between layers. The slab's free faces can set its gap. The melt's height is fixed by an assumed volume for each oxide, which the added thickness mostly repeats.", "note": "This is one small glass. Its step scatters from glass to glass by 0.6 to 1.2 V, depending on the layer, so only the mean of many is a prediction. A state's shares are as our DFT code divides it among the atoms, and another division would give other shares.", "caution": "Some of these results are doubtful; see the notes after them.", "zero_of_the_shifts": "The blank only adds HfO₂ to HfO₂, which should shift nothing, yet its vacuum step lies 0.26 ± 0.05 V from that of the stack with no layer, for an unknown cause. So the zero of these shifts is unsure by about that much, and those from the blank were mostly more negative than the measured ones.", "threshold_shift_of_all_cells_V": {"mean": -0.954, "standard_error": 0.081, "cells": 128, "mean_from_the_stack_with_no_layer": -0.689}, "r2SCAN": {"vacuum_step_hafnia_less_silica_eV": -1.78, "slab_gap_eV": 2.108, "highest_filled_state_shares": {"Si": 0.04, "O": 0.95, "Hf": 0.0, "Sr": 0.01, "Ho": 0.0}, "lowest_empty_state_shares": {"Si": 0.0, "O": 0.41, "Hf": 0.59, "Sr": 0.0, "Ho": 0.0}, "threshold_shift_V": 1.158, "largest_force_left_eV_per_angstrom": 0.099, "dopants": {"Ho": {"effective_coordination_number": 5.76, "oxygen_bond_angstrom": 2.259, "share_of_its_oxygens_on_Si": 0.6, "share_of_its_oxygens_on_Hf": 0.4}, "Sr": {"effective_coordination_number": 5.85, "oxygen_bond_angstrom": 2.553, "share_of_its_oxygens_on_Si": 0.71, "share_of_its_oxygens_on_Hf": 0.32}}, "Si_O_Si_bridges": 41, "oxygens_on_one_Si": 14, "O_O_bonds": 0}, "structure_from_the_learned_potentials": {"cell_angstrom": [10.5, 10.5, 29.0], "elements": "Si O O Si Si O O O O Si O O O Si O Si O Si O O O O Si O Si Si Si Si O O Si O O O Si Si Si Si O O O O Si O O O Si O O O O O O O O Si O O O O O O O O O Si O Si O Si O Si O O O Hf O O Hf O Hf Hf Hf O O Hf Hf O Hf O O O Hf O Hf O O O O O Hf Hf O O Hf O Hf O O O O O O Hf Hf O O Hf O O O O O Hf O Hf O O O Hf O Hf O O O Hf Hf O O Hf O O O O O Sr O O Sr O Sr O Sr O O Sr O Ho Ho O Sr", "tags": "01111010111010101101110001110011001101001000010100111111110111100010000121221121212121122221121111212221221111211112212212112222221221121211212111111111111111111", "positions_angstrom": [[6.169, 8.598, 8.45], [0.363, 1.1, 12.986], [9.783, 3.249, 9.661], [9.375, 1.756, 13.387], [8.999, 8.581, 14.727], [3.147, 6.063, 6.69], [5.857, 5.734, 11.006], [7.966, 6.501, 5.947], [5.583, 8.199, 9.885], [0.644, 7.712, 12.853], [4.58, 4.176, 15.098], [3.481, 0.656, 8.11], [7.434, 8.912, 14.556], [1.668, 5.991, 7.38], [7.178, 3.478, 10.631], [1.436, 3.488, 6.081], [2.405, 1.539, 14.5], [1.786, 1.922, 13.065], [7.749, 8.847, 8.641], [1.846, 5.224, 11.168], [4.927, 1.177, 10.158], [1.676, 8.276, 13.917], [9.06, 3.06, 6.427], [9.16, 4.525, 7.071], [2.323, 1.757, 8.298], [8.648, 2.804, 10.748], [6.178, 3.953, 14.656], [2.091, 6.687, 10.471], [2.502, 4.258, 5.068], [5.231, 5.897, 5.29], [8.919, 7.901, 9.396], [8.744, 1.227, 10.135], [0.892, 1.212, 8.819], [1.892, 6.64, 8.86], [5.171, 7.236, 11.125], [1.592, 5.032, 12.757], [6.396, 6.218, 6.434], [5.967, 4.2, 11.459], [6.425, 4.864, 7.371], [9.197, 1.808, 7.46], [0.336, 6.055, 13.132], [5.918, 7.503, 7.29], [6.14, 3.351, 6.794], [2.119, 2.193, 6.745], [5.834, 2.175, 7.864], [2.899, 2.744, 9.46], [3.899, 4.96, 5.718], [3.585, 7.082, 10.876], [10.445, 3.09, 5.486], [4.702, 3.563, 6.045], [2.815, 5.487, 13.708], [2.828, 1.549, 11.863], [1.146, 7.724, 11.313], [9.109, 2.983, 12.3], [6.388, 4.169, 13.021], [3.78, 2.214, 10.72], [4.547, 3.469, 11.349], [9.897, 9.075, 9.832], [7.493, 2.953, 5.912], [4.258, 6.836, 15.448], [9.67, 8.44, 13.17], [8.174, 0.712, 13.236], [1.321, 3.472, 13.005], [9.209, 6.753, 8.278], [0.376, 6.528, 6.46], [5.028, 0.92, 8.528], [8.332, 7.225, 10.766], [9.854, 1.72, 8.943], [5.696, 10.062, 8.028], [9.309, 6.097, 6.83], [1.32, 4.409, 7.441], [3.525, 5.44, 15.197], [7.461, 10.073, 22.114], [7.477, 8.657, 18.224], [2.208, 2.338, 23.88], [5.712, 3.709, 22.404], [2.213, 6.15, 19.902], [0.391, 5.93, 18.168], [3.963, 6.292, 23.507], [2.215, 8.649, 20.228], [2.211, 3.708, 22.407], [5.691, 9.969, 18.354], [9.211, 8.959, 22.407], [7.472, 3.448, 18.336], [5.714, 5.147, 23.931], [7.504, 2.008, 19.738], [0.479, 7.279, 19.814], [7.46, 7.547, 21.923], [0.463, 6.294, 23.507], [0.458, 7.546, 21.923], [9.211, 7.589, 23.88], [5.784, 0.928, 19.828], [2.276, 9.894, 18.47], [5.713, 10.397, 23.93], [2.241, 4.738, 18.42], [9.24, 0.89, 19.998], [9.205, 6.157, 20.068], [9.237, 3.445, 20.246], [2.208, 7.587, 23.882], [2.168, 9.82, 16.458], [2.21, 8.958, 22.408], [7.463, 6.294, 23.506], [3.956, 7.546, 21.924], [0.381, 0.705, 18.034], [0.462, 1.045, 23.505], [0.461, 10.072, 22.117], [0.487, 2.073, 19.743], [5.749, 8.681, 20.213], [2.15, 0.907, 19.94], [2.242, 3.441, 20.171], [0.458, 2.296, 21.921], [4.015, 8.646, 18.305], [5.688, 3.408, 20.287], [9.206, 4.722, 18.66], [7.442, 7.342, 19.825], [9.211, 10.397, 23.93], [3.955, 2.296, 21.921], [5.743, 4.699, 18.754], [0.463, 4.823, 22.117], [2.212, 10.396, 23.931], [4.115, 5.858, 18.301], [5.709, 2.339, 23.876], [2.391, 5.093, 16.329], [4.002, 7.299, 19.808], [2.214, 5.146, 23.932], [3.962, 1.045, 23.505], [9.209, 2.339, 23.876], [3.962, 4.822, 22.117], [5.709, 7.588, 23.878], [9.212, 3.71, 22.405], [9.574, 9.781, 15.71], [7.462, 1.045, 23.503], [3.961, 10.072, 22.117], [0.443, 3.456, 18.258], [5.76, 6.135, 20.175], [5.711, 8.96, 22.406], [3.929, 2.034, 19.791], [7.457, 2.298, 21.92], [7.422, 5.921, 18.247], [9.228, 9.929, 18.585], [9.213, 5.147, 23.93], [9.179, 8.701, 20.24], [7.462, 4.824, 22.115], [3.917, 0.68, 18.231], [7.09, 5.088, 15.257], [4.187, 1.854, 16.133], [5.576, 7.913, 12.504], [9.216, 7.161, 15.409], [1.051, 7.378, 16.189], [6.343, 2.403, 15.076], [4.021, 8.83, 14.229], [5.626, 10.212, 16.327], [7.943, 9.622, 11.419], [9.484, 2.064, 14.973], [4.033, 3.352, 18.217], [6.654, 7.195, 16.215], [0.427, 8.642, 18.309], [0.691, 0.75, 15.791], [7.506, 0.59, 15.461], [7.657, 0.678, 17.969], [8.13, 6.158, 12.922]]}, "structure_after_r2SCAN": {"cell_angstrom": [10.5, 10.5, 29.0], "elements": "Si O O Si Si O O O O Si O O O Si O Si O Si O O O O Si O Si Si Si Si O O Si O O O Si Si Si Si O O O O Si O O O Si O O O O O O O O Si O O O O O O O O O Si O Si O Si O Si O O O Hf O O Hf O Hf Hf Hf O O Hf Hf O Hf O O O Hf O Hf O O O O O Hf Hf O O Hf O Hf O O O O O O Hf Hf O O Hf O O O O O Hf O Hf O O O Hf O Hf O O O Hf Hf O O Hf O O O O O Sr O O Sr O Sr O Sr O O Sr O Ho Ho O Sr", "tags": "01111010111010101101110001110011001101001000010100111111110111100010000121221121212121122221121111212221221111211112212212112222221221121211212111111111111111111", "positions_angstrom": [[6.169, 8.598, 8.45], [0.534, 1.221, 12.867], [9.867, 3.269, 9.618], [9.55, 1.848, 13.308], [9.21, 8.601, 14.643], [3.147, 6.063, 6.69], [6.013, 5.887, 11.02], [7.966, 6.501, 5.947], [5.566, 8.265, 9.88], [0.882, 7.879, 12.782], [4.927, 4.264, 15.051], [3.481, 0.656, 8.11], [7.669, 8.975, 14.45], [1.668, 5.991, 7.38], [7.303, 3.625, 10.516], [1.436, 3.488, 6.081], [2.574, 1.655, 14.416], [1.923, 2.082, 13.012], [7.749, 8.847, 8.641], [1.872, 5.253, 11.128], [4.963, 1.235, 10.143], [1.912, 8.522, 13.794], [9.06, 3.06, 6.427], [9.16, 4.525, 7.071], [2.323, 1.757, 8.298], [8.724, 2.885, 10.707], [6.476, 3.967, 14.511], [2.173, 6.707, 10.433], [2.502, 4.258, 5.068], [5.231, 5.897, 5.29], [8.989, 7.958, 9.363], [8.751, 1.293, 10.155], [0.892, 1.212, 8.819], [1.892, 6.64, 8.86], [5.228, 7.33, 11.148], [1.819, 5.126, 12.732], [6.396, 6.218, 6.434], [6.086, 4.33, 11.345], [6.425, 4.864, 7.371], [9.197, 1.808, 7.46], [0.678, 6.228, 13.219], [5.918, 7.503, 7.29], [6.14, 3.351, 6.794], [2.119, 2.193, 6.745], [5.834, 2.175, 7.864], [2.935, 2.806, 9.381], [3.899, 4.96, 5.718], [3.668, 7.022, 10.867], [10.445, 3.09, 5.486], [4.702, 3.563, 6.045], [3.179, 5.482, 13.516], [2.964, 1.765, 11.823], [1.261, 7.798, 11.229], [9.212, 3.105, 12.259], [6.524, 4.155, 12.885], [3.871, 2.356, 10.623], [4.654, 3.651, 11.136], [9.941, 9.157, 9.744], [7.493, 2.953, 5.912], [4.477, 6.914, 15.287], [9.9, 8.547, 13.111], [8.372, 0.787, 13.143], [1.409, 3.617, 13.075], [9.209, 6.753, 8.278], [0.376, 6.528, 6.46], [5.028, 0.92, 8.528], [8.479, 7.262, 10.766], [9.854, 1.72, 8.943], [5.696, 10.062, 8.028], [9.309, 6.097, 6.83], [1.32, 4.409, 7.441], [3.831, 5.485, 15.03], [7.81, 10.021, 21.826], [7.785, 8.63, 17.936], [2.556, 2.286, 23.592], [6.06, 3.657, 22.116], [2.548, 6.125, 19.622], [0.712, 5.901, 17.908], [4.312, 6.241, 23.219], [2.555, 8.61, 19.95], [2.56, 3.656, 22.119], [6.008, 9.961, 18.116], [9.559, 8.907, 22.119], [7.806, 3.416, 18.058], [6.062, 5.095, 23.643], [7.845, 1.971, 19.454], [0.804, 7.247, 19.528], [7.808, 7.495, 21.635], [0.812, 6.242, 23.219], [0.807, 7.494, 21.635], [9.56, 7.537, 23.592], [6.118, 0.904, 19.584], [2.607, 9.878, 18.22], [6.061, 10.346, 23.642], [2.566, 4.703, 18.171], [9.572, 0.838, 19.691], [9.533, 6.108, 19.792], [9.576, 3.4, 19.955], [2.557, 7.536, 23.594], [2.522, 9.858, 16.216], [2.559, 8.906, 22.12], [7.811, 6.242, 23.218], [4.304, 7.494, 21.636], [0.726, 0.682, 17.775], [0.81, 0.993, 23.217], [0.81, 10.02, 21.829], [0.811, 2.029, 19.464], [6.086, 8.646, 19.935], [2.474, 0.877, 19.696], [2.578, 3.409, 19.911], [0.806, 2.244, 21.633], [4.348, 8.624, 18.034], [6.028, 3.374, 20.007], [9.536, 4.69, 18.374], [7.782, 7.308, 19.534], [9.56, 10.345, 23.642], [4.303, 2.244, 21.633], [6.08, 4.672, 18.489], [0.811, 4.771, 21.83], [2.56, 10.344, 23.643], [4.466, 5.84, 18.025], [6.057, 2.287, 23.588], [2.662, 5.094, 16.1], [4.34, 7.266, 19.522], [2.562, 5.094, 23.644], [4.31, 0.993, 23.217], [9.557, 2.287, 23.588], [4.31, 4.77, 21.829], [6.057, 7.536, 23.591], [9.56, 3.658, 22.117], [9.786, 9.765, 15.695], [7.81, 0.993, 23.215], [4.309, 10.02, 21.829], [0.797, 3.42, 17.985], [6.104, 6.102, 19.904], [6.059, 8.908, 22.118], [4.259, 2.014, 19.531], [7.805, 2.246, 21.632], [7.75, 5.893, 17.973], [9.55, 9.88, 18.252], [9.561, 5.096, 23.642], [9.519, 8.656, 19.927], [7.811, 4.773, 21.827], [4.24, 0.663, 18.005], [7.481, 5.076, 15.018], [4.441, 1.886, 15.926], [5.589, 8.102, 12.482], [9.438, 7.167, 15.279], [1.328, 7.31, 15.933], [6.609, 2.424, 14.941], [4.243, 9.042, 14.266], [5.874, 10.255, 16.108], [8.054, 9.624, 11.403], [9.706, 2.08, 14.902], [4.347, 3.337, 17.966], [6.879, 7.164, 15.979], [0.777, 8.608, 18.024], [0.946, 0.699, 15.582], [7.756, 0.62, 15.331], [7.951, 0.658, 17.716], [8.575, 5.984, 12.78]]}, "notes_on_the_results": {"known_limit": "Where our DFT code holds a lanthanide's 4f shell in the core, it uses pslibrary's PAW files with an added f projector. That projector was set by agreement with VASP, so a repeat in VASP isn't wholly independent. "}, "run_times": ["melt and quench of 2 cells with the learned potential PET-MAD, 64 runs (161 atoms): 2,515 to 6,656 s each on 4 vCPUs (AMD EPYC, Intel Xeon).", "r²SCAN relaxation in our DFT code, 128 runs (161 atoms): 128 to 1,848 s each on 16 vCPUs (AMD EPYC, Intel Xeon).", "HSE06 single point in our DFT code, 4 runs (161 atoms): 502 to 836 s each on 16 vCPUs (AMD EPYC, Intel Xeon)."]}